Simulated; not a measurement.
{"formula": "Bi4SnS7", "space_group": "P-3m1", "property": "Seebeck coefficient against doping and temperature", "of": {"carriers": "electrons"}, "method": {"name": "Boltzmann equation at a constant relaxation time, on r²SCAN's bands with spin–orbit coupling and without rVV10", "program": "The DFT code and BoltzTraP2 26.3.1", "known_error": "In our tests on 18 doped crystals with gaps under 1 eV in r²SCAN, it missed 76 measured coefficients by 24 μV/K in the median, and nine in ten by under 100. Our checks add no k-points between the lines that a note describes, so a value can occasionally be off by several times what they show, above all where many bands cross near an edge, as in a supercell."}, "notes": ["The undoped values hang on the gap, and the coefficient above all on the assumption that electrons and holes have the same relaxation time.", "Each mass is that of one parabolic band with as many electrons and the same conductivity or Seebeck coefficient. Those are of the electrons alone, and count the undoped crystal's own among them.", "While one sign of carrier conducts, the coefficient depends on how the relaxation time changes with energy, and not on its length. The second set of values has scattering in proportion to the density of states, which in doped crystals missed measurements by more, nearly always falling short, and sometimes had the wrong sign.", "The highest power factor is sought among the dopings of 10¹⁷ to 10²¹ per cm³ that give the coefficient the carriers' own sign, and leave the Fermi level within 0.5 eV of the gap.", "Doping only moves the Fermi level in the static crystal's bands, which is crude at 10²¹ per cm³. Phonon drag and polarons are left out, and whether the crystal can be so doped or so heated isn't calculated.", "The remaining notes are on the crystal's structure and ground state.", "The ground state's two gaps alone don't show whether spin–orbit coupling has inverted the bands.", "Without spin–orbit coupling, the gap in r²SCAN+rVV10 of a compound of Pb, Bi or Po can be far wider than the real one, as it is in PbTe and Bi₂Te₃.", "With spin–orbit coupling a gap in r²SCAN+rVV10 is usually too narrow, unless the bands are inverted, so it needn't be nearer the real one than the gap without."], "caution": "Some of these results are doubtful; see the notes after them.", "structure": {"cell": {"a": 4.027, "c": 22.076}, "sites": [["Bi", "2d", "1/3", "2/3", 0.1619], ["Bi", "2d", "1/3", "2/3", 0.4158], ["Sn", "1a", 0, 0, 0], ["S", "1b", 0, 0, 0.5], ["S", "2c", 0, 0, 0.2261], ["S", "2d", "1/3", "2/3", 0.6489], ["S", "2d", "1/3", "2/3", 0.9234]], "relaxed_in": "r²SCAN+rVV10", "starting_structure": "a calculated one, made by putting other elements into a structure from the Materials Project or the Crystallography Open Database and relaxing it with the learned potential PET-OMat"}, "values": {"net_doping_per_cm3": [1e+18, 1e+19, 1e+20, 1e+21], "seebeck_coefficient_microvolt_per_K": {"300 K": [-341, -168, -41, null], "600 K": [-146, -168, -84, null], "900 K": [-113, -121, -114, null]}, "seebeck_coefficient_with_scattering_by_density_of_states_microvolt_per_K": {"300 K": [-321, -147, 8, null], "600 K": [-209, -172, -23, null], "900 K": [-136, -127, -53, null]}, "seebeck_coefficient_by_axis_microvolt_per_K": {"a": {"300 K": [-347, -170, -41, null], "600 K": [-159, -174, -84, null], "900 K": [-121, -128, -115, null]}, "c": {"300 K": [-141, -51, -94, null], "600 K": [333, 258, null, null], "900 K": [null, null, null, null]}}, "conductivity_over_relaxation_time_1e18_per_ohm_m_s": {"300 K": [0.093, 0.84, 6.0, null], "600 K": [0.78, 1.1, 5.7, null], "900 K": [2.3, 2.5, 5.6, null]}, "conductivity_over_relaxation_time_by_axis_1e18_per_ohm_m_s": {"a": {"300 K": [0.14, 1.2, 9.0, null], "600 K": [1.1, 1.7, 8.6, null], "900 K": [3.4, 3.7, 8.3, null]}, "c": {"300 K": [0.0075, 0.037, 0.018, null], "600 K": [0.061, 0.046, 0.026, null], "900 K": [null, null, null, null]}}, "undoped_seebeck_coefficient_microvolt_per_K": {"300 K": -261, "600 K": -140, "900 K": -112}, "undoped_seebeck_coefficient_with_scattering_by_density_of_states_microvolt_per_K": {"300 K": -436, "600 K": -213, "900 K": -137}, "undoped_seebeck_coefficient_by_axis_microvolt_per_K": {"a": {"300 K": -305, "600 K": -154, "900 K": -120}, "c": {"300 K": 371, "600 K": 340, "900 K": null}}, "undoped_conductivity_over_relaxation_time_1e18_per_ohm_m_s": {"300 K": 0.026, "600 K": 0.75, "900 K": 2.3}, "undoped_conductivity_over_relaxation_time_by_axis_1e18_per_ohm_m_s": {"a": {"300 K": 0.037, "600 K": 1.1, "900 K": 3.4}, "c": {"300 K": 0.0051, "600 K": 0.063, "900 K": null}}, "undoped_carriers_of_each_sign_per_cm3": {"300 K": 2.5e+17, "600 K": 8.7e+18, "900 K": 3.3e+19}, "fermi_level_above_the_conduction_band_bottom_eV": {"300 K": [-0.04, 0.03, 0.21, null], "600 K": [-0.02, 0.01, 0.19, null], "900 K": [0.03, 0.05, 0.17, null]}, "conductivity_mass_in_electron_masses": {"300 K": [0.32, 0.34, 0.47, null], "600 K": [0.38, 0.39, 0.49, null], "900 K": [0.46, 0.47, 0.54, null]}, "seebeck_mass_in_electron_masses": {"300 K": [0.35, 0.34, 0.3, null], "600 K": [0.31, 0.31, 0.32, null], "900 K": [0.32, 0.32, 0.34, null]}, "highest_power_factor_over_relaxation_time_1e10_W_per_m_K2_s": {"300 K": 2.4, "600 K": 4.4, "900 K": 7.4}, "doping_at_that_power_factor_per_cm3": {"300 K": 1e+19, "600 K": 4e+19, "900 K": 1e+20}, "seebeck_coefficient_at_that_power_factor_microvolt_per_K": {"300 K": -165, "600 K": -131, "900 K": -103}, "gap_of_these_bands_eV": 0.26}, "ground_state": {"method": "r²SCAN+rVV10", "program": "dft", "energy_above_hull_meV_per_atom": 42, "magnetic_order": "none"}, "notes_on_the_results": {"notes": ["The undoped crystal's own electrons and holes change the coefficient by 10 μV/K or more up to 10¹⁸ per cm³ at 300 K, up to 10¹⁹ at 600 K and up to 10¹⁹ at 900 K, and the second set's often at heavier doping and lower temperature too. Those values hang on the gap, and on giving electrons and holes the same relaxation time. r²SCAN usually makes a gap too narrow. HSE06 gives these bands a gap of 0.50 eV.", "The bands have a gap of 0.26 eV, against a gap of 0.82 eV without spin–orbit coupling.", "The sums count the calculated bands' states within 1.2 eV of the band edges, with BoltzTraP2's limit on the Fermi function's argument (fd._FD_XMAX) set to 60. For the second set, our script finds the mean squared velocity at each energy in bins of 0.005 meV, on up to eight randomly shifted k-meshes.", "BoltzTraP2 interpolated the bands from 413 k-points that symmetry leaves distinct, and misses further points near the edges by about 2 meV. The crystal's lattice planes lie up to 22.1 Å apart, so each k-point near a band edge was put on a line of 16 across the zone, at right angles to those planes. As a check, the sums were repeated with lines of half as many, and with a Fourier series that is smoother from one line to the next, and on a coarser mesh of the interpolated bands, each time with other random shifts. That changes the given tables of Seebeck coefficients and conductivities by 4% or less, with a coefficient's size taken as at least 86 μV/K and at most 500. Any that it changes by over 5%, or doesn't give, is null, as is an axis's coefficient wherever its conductivity is. So is any mass or power factor that rests on one, or itself changes by over 10%, or whose best doping isn't settled.", "A Seebeck coefficient is also null where the Fermi level would lie over 0.5 eV beyond the gap, which wasn't calculated.", "The values without an axis are for grains of all orientations side by side. It can conduct under 5% as well along c as it does at best, so the coefficient there is of little use, and a few carriers of the other sign can set it.", "The remaining notes are on the crystal's structure and ground state.", "Another structure of this formula, one built by analogy with a form of SnSb₄S₇, in space group P2_1/m, lies 16 meV per atom below the crystal."]}, "run_times": {"this_property": ["r²SCAN single point, 2 runs (12 atoms): 9 s (36 k-points) and 13 s (162 k-points) on 4 vCPUs (AMD EPYC).", "r²SCAN single point with band energies (12 atoms, 144 k-points, bands at 72 k-points): 9 s on 16 vCPUs (Intel Xeon).", "r²SCAN single point with band energies (12 atoms, 144 k-points, bands at 31 k-points): 21 s on 4 vCPUs (AMD EPYC).", "r²SCAN+SOC single point with band energies, 3 runs (12 atoms, 98 k-points): from 17 s (bands at 10 k-points) to 51 s (bands at 97 k-points) on 16 vCPUs (Intel Xeon), summing to 95 s.", "r²SCAN+SOC single point with band energies, 2 runs (12 atoms, 98 k-points, bands at 162 k-points): 55 s to 1.7 min each on 16 vCPUs (Intel Xeon).", "BoltzTraP2, band interpolation and Boltzmann transport, 4 runs (12 atoms, 8 bands): from 12 s (209 irreducible k-points) to 54 s (413 irreducible k-points) on 4 vCPUs (AMD EPYC), summing to 2.3 min.", "Together these used 81 vCPU-minutes."]}}